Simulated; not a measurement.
{"formula": "V2CoPd9", "space_group": "P4/mmm", "property": "relaxed structure and formation energy", "method": {"name": "r²SCAN", "program": "dft", "known_error": "On magnetic metals in our tests, it missed measured formation enthalpies by 0.08 eV per atom and volumes by 2% on average. Its competing phases and elements may have used any of our builds. Put on one zero, their energies agreed within 0.13 meV per atom in nine of ten, but about one magnetic run in fifty ended in another state."}, "notes": ["A learned potential took the relaxation's first steps, and DFT finished it. No distortion of lower symmetry was looked for, except any that an order of spins or orbitals brings, so the crystal may be unstable against one.", "The hull is built from a list of measured and predicted phases of these elements, in the same method. Most of those were relaxed by a learned potential and then loosely by DFT, which in a few left the potential's cell as it was.", "In our tests the cohesive energies of 22 transition metals missed by 0.4 eV per atom on average, and a compound carries its elements' errors in proportion.", "The states at the Fermi level are averaged over about 0.1 eV.", "A label such as Pd1 counts that element's sites, in the structure's order.", "Our list of phases has no other structure of this formula, so none was compared.", "r²SCAN puts the magnetic metals Cr, Fe and Co too low in energy beside many of their compounds, so one that has been made can seem unstable, most of all where that element is among its competing phases. In our tests, the formation energies of CoSb, Co₂P, Zr₂Co, HfCo₂, FeGe, FeSi and Cr₃Si lay about 0.1 to 0.2 eV per atom above measured ones, but those of Pt's alloys with Cr or Fe (CrPt₃, FePt, FePt₃ and Fe₃Pt) lay about as far below.", "r²SCAN can give a metal moments that are too large, or that the real one lacks, and can choose the wrong order."], "structure": {"cell": {"a": 3.857, "c": 11.671}, "sites": [["V", "2g", 0, 0, 0.3276], ["Co", "1a", 0, 0, 0], ["Pd", "1c", 0.5, 0.5, 0], ["Pd", "2e", 0, 0.5, 0.5], ["Pd", "2h", 0.5, 0.5, 0.3343], ["Pd", "4i", 0, 0.5, 0.1682]], "relaxed_in": "r²SCAN", "before_relaxation": {"source": "a calculated one from the Alexandria database", "space_group": "P4/mmm", "cell": {"a": 3.881, "c": 11.727}, "sites": [["V", "2g", 0, 0, 0.3281], ["Co", "1a", 0, 0, 0], ["Pd", "1c", 0.5, 0.5, 0], ["Pd", "2e", 0, 0.5, 0.5], ["Pd", "2h", 0.5, 0.5, 0.3348], ["Pd", "4i", 0, 0.5, 0.1688]]}}, "values": {"formation_energy_eV_per_atom": -0.191, "energy_above_hull_meV_per_atom": 23, "cohesive_energy_eV_per_atom": 4.44, "band_gap_eV": 0.0, "states_at_fermi_level_per_eV_per_atom": 0.95, "unenhanced_sommerfeld_coefficient_mJ_per_K2_per_mol_of_atoms": 2.24, "density_g_per_cm3": 10.7, "volume_Å3_per_atom": 14.47, "magnetic_order": "antiferromagnetic", "kind_of_order_is_decided_in_this_method": true, "net_moment_μB_per_formula_unit": 0.0, "dimensions_of_bonding": 3, "is_polar": false, "nearest_neighbours_Å": {"V–Pd": 2.68, "Co–Pd": 2.73, "Pd–Pd": 2.73}, "neighbours": {"V": "12 Pd (4 at 2.68, 4 at 2.73 and 4 at 2.79 Å) [cuboctahedron]", "Co": "12 Pd (4 at 2.73 and 8 at 2.75 Å) [cuboctahedron]", "Pd1": "4 Co at 2.73 Å and 8 Pd at 2.75 Å [cuboctahedron]", "Pd2": "8 Pd at 2.73 Å and 4 V at 2.79 Å [cuboctahedron]", "Pd3": "4 V at 2.73 Å and 8 Pd at 2.73 Å [cuboctahedron]", "Pd4": "2 V at 2.68 Å, 8 Pd (6 at 2.73 and 2 at 2.75 Å) and 2 Co at 2.75 Å [cuboctahedron]"}, "shortest_distances_of_other_pairs_Å": {"V–Co": 3.82, "V–V": 3.86, "Co–Co": 3.86}, "lowest_mixture_of_other_formulas": [{"formula": "VPd5", "space_group": "Cmmm", "share_of_atoms": 0.75, "formation_energy_eV_per_atom": -0.224, "structure_is_from": "Alexandria"}, {"formula": "VPd3", "space_group": "I4/mmm", "share_of_atoms": 0.167, "formation_energy_eV_per_atom": -0.278, "structure_is_from": "the Materials Project"}, {"formula": "Co", "share_of_atoms": 0.083}], "energy_above_that_mixture_meV_per_atom": 23}, "notes_on_the_results": {"notes": ["The formation energy is relative to bcc V, ferromagnetic fcc Co (lower in r²SCAN than its usual form) and fcc Pd (ferromagnetic in r²SCAN, unlike the real metal; the moments lower that metal by about 10 meV per Pd atom)."]}, "run_times": {"relaxation_and_ground_state": ["The learned potential PET-OMat, first guess at the structure, which DFT may not use (12 atoms): 10 s on 4 vCPUs (AMD EPYC).", "r²SCAN single point, 8 runs (12 atoms): from 14 s (243 k-points, light settings) to 51 s (243 k-points, spin-polarised, light settings) on 4 vCPUs (Intel Xeon), summing to 3.6 min.", "r²SCAN single point, 12 runs (spin-polarised): from 16 s (24 atoms, 100 k-points, light settings) to 64 s (24 atoms, 128 k-points, light settings) on 16 vCPUs (Intel Xeon), summing to 6.5 min.", "r²SCAN relaxation, 4 runs (spin-polarised): from 18 s (12 atoms, 256 k-points, 7 steps) to 1.7 min (24 atoms, 120 k-points, 6 steps) on 16 vCPUs, summing to 3.6 min.", "r²SCAN single point with band energies (24 atoms, 243 k-points, bands at 65 k-points, spin-polarised): 94 s on 16 vCPUs (Intel Xeon).", "Together these used 3.4 vCPU-hours."]}}